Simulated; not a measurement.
{"formula": "Co2Ni", "space_group": "P-3m1", "property": "band gap", "method": {"name": "HSE06, without phonons or spin–orbit coupling", "program": "dft", "known_error": "In our tests HSE06 closed several narrow gaps, of up to 0.3 eV, and an optical one of 0.75 eV. A zero can also be false where the real crystal has a lower symmetry."}, "notes": ["The remaining notes are on the crystal's structure and ground state.", "r²SCAN puts the magnetic metals Cr, Fe and Co too low in energy beside many of their compounds, so one that has been made can seem unstable, most of all where that element is among its competing phases.", "r²SCAN can give a metal moments that are too large, or that the real one lacks, and can choose the wrong order."], "structure": {"cell": {"a": 2.462, "c": 6.068}, "sites": [["Co", "2d", "1/3", "2/3", 0.3356], ["Ni", "1a", 0, 0, 0]], "relaxed_in": "r²SCAN", "starting_structure": "a calculated one from the Alexandria database"}, "values": {"band_gap_eV": 0.0}, "ground_state": {"method": "r²SCAN", "program": "dft", "energy_above_hull_meV_per_atom": 39, "band_gap_eV": 0.0, "magnetic_order": "ferromagnetic"}, "notes_on_the_results": {"notes": ["Neither spin has a gap at the Fermi level in HSE06.", "The remaining notes are on the crystal's structure and ground state.", "Another structure of this formula, one from Alexandria in space group Cmcm, lies 24 meV per atom below the crystal."]}, "run_times": {"this_property": ["HSE06 single point with band energies (3 atoms, 605 k-points, bands at 11 k-points, spin-polarised): 29 s on 16 vCPUs (AMD EPYC).", "HSE06 single point (3 atoms, 605 k-points, spin-polarised): 15 s on 16 vCPUs (AMD EPYC).", "Together these used 12 vCPU-minutes."]}}